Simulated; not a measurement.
{"material": "bilayer NiTeSe", "family": "van der Waals bilayers", "design": {"layer": "NiTeSe"}, "joint": "bilayer NiTeSe", "method": "Two layers in vacuum, at 0 K, with their atoms and lattice relaxed in r²SCAN+rVV10 (PAW, 500 eV, and 700 eV for the lattice). They are also pressed up to 1.2 Å closer and relaxed again, and the lower minimum is kept. Stiffnesses are those between the layers' centres of mass, with each plane of atoms free to move as a whole, and that for shear is the mean of two directions. The parted layers keep the joint's lattice. Where a crystal has two unlike gaps that alternate, only one is calculated. Band gaps are found on a k-mesh, where any spin–orbit shift is r²SCAN's, and any shift to HSE06 is interpolated from a mesh that may be coarser. Energies and forces have no spin–orbit coupling or dipole correction. No other stacking, magnetic order or charge-density wave is sought.", "check_against_measurements": {"summary": "Against the shear modes of few-layer graphene, hBN and 18 stacks of chalcogenides, measured by Raman scattering or pump and probe, the mean shear stiffness was 38% off in a change between two of them, and it met the check's bar only without Bi₂Te₃ (Zhao et al., 2014), which had been set aside beforehand. It was too low in every case, and by 26 to 62% in the tellurides, among them MnBi₂Te₄ (Bartram et al., 2022), the only magnet or ternary, and one crystal's softer direction was threefold off (Froehlicher et al., 2017). Against breathing modes the normal stiffness was too low in 17 of 20 crystals, and most of its error is from Bi₂Te₃ and MnBi₂Te₄, whose measurements others contradict. The gap was 0.15 Å wider on average than 26 bulk crystals' (Crystallography Open Database), or 0.08 Å without the four whose outermost atoms are pnictogens. The work of separation missed its bar, and at 0.19 J/m² off in a change did no better than predicting none.", "properties": {"shear stiffness": {"bar": "met", "least_change_taken_as_resolved": "40%"}, "normal stiffness": {"bar": "missed, with an error in a change of 76% on all 20 crystals, against a bar of 28%, and 104% for predicting no change", "least_change_taken_as_resolved": "80%"}, "gap between the layers": {"bar": "missed, with an error in a change of 0.33 Å, against a bar of 0.15, and 0.64 for predicting no change", "least_change_taken_as_resolved": "0.35 Å"}}, "failed": {"work of separation": "an error in a change of 0.19 J/m², against a bar of 0.10 and 0.19 for predicting no change"}}, "start": "The layers began as they lie in a library's structure of the crystal, which a learned potential had relaxed. The library doesn't list that structure as measured. Their gap began at 2.64 Å. Once relaxed, they were pressed 1.1 Å closer and relaxed again, which led to the same energy, within 0.002 J/m².", "spins": "The spins began parallel. The cell's moment is 0.00 μB.", "k_mesh": [17, 17], "values": {"normal_stiffness_GPa_per_nm": 125.4, "breathing_mode_per_cm": 43.1, "breathing_mode_share_of_rigid_motion": 1.0, "shear_stiffness_GPa_per_nm": 24.8, "shear_modes_per_cm": [19.2, 19.2], "gap_between_outermost_nuclei_angstrom": 2.582, "nearest_atoms": "Se–Te", "nearest_distance_angstrom": 3.34, "work_of_separation_J_per_m2": 0.638, "rigid_pull_angstrom_and_J_per_m2": [[-0.359, 0.1261], [-0.179, 0.0253], [0.001, 0.0], [0.181, 0.0178], [0.361, 0.061], [0.541, 0.1189], [0.721, 0.1841], [0.901, 0.2497], [1.081, 0.3071]], "one_layer_as_it_lies_in_the_joint": {"method": "HSE06 without spin–orbit coupling; so small a gap may close between the mesh's points", "band_gap_eV": 0.18}, "bilayer": {"method": "r²SCAN+rVV10 without spin–orbit coupling", "band_gap_eV": 0}}, "structure_before_relaxing": {"lattice_angstrom": [[3.7194, 0.0, 0.0], [-1.8597, 3.2211, 0.0], [0.0, 0.0, 22.68]], "symbols": ["Ni", "Te", "Se", "Ni", "Te", "Se"], "positions_angstrom": [[0.0, 0.0, 8.861], [1.86, 1.074, 7.502], [0.0, 2.147, 10.021], [0.0, 0.0, 14.018], [1.86, 1.074, 12.659], [0.0, 2.147, 15.178]], "layer": [0, 0, 0, 1, 1, 1]}, "structure": {"lattice_angstrom": [[3.6611, 0.0, 0.0], [-1.8305, 3.1706, 0.0], [0.0, 0.0, 22.68]], "symbols": ["Ni", "Te", "Se", "Ni", "Te", "Se"], "positions_angstrom": [[0.0, 0.0, 8.906], [1.831, 1.057, 7.487], [0.0, 2.114, 10.081], [0.0, 0.0, 14.008], [1.831, 1.057, 12.663], [0.0, 2.114, 15.192]], "layer": [0, 0, 0, 1, 1, 1]}, "run_times": ["r²SCAN+rVV10 relaxation of the lattice in the DFT code, 2 runs (6 atoms): 137 to 164 s each on 16 vCPUs (AMD EPYC, Intel Xeon).", "r²SCAN+rVV10 relaxation, 3 runs (3 to 6 atoms): 17 to 52 s each on 16 vCPUs (AMD EPYC, Intel Xeon).", "r²SCAN+rVV10 single points, 13 runs (6 atoms): 19 to 378 s each on 16 vCPUs (AMD EPYC, Intel Xeon).", "r²SCAN+rVV10 band edges, 3 runs (3 to 6 atoms): 7 to 94 s each on 16 vCPUs (AMD EPYC, Intel Xeon).", "HSE06 band edges (3 atoms): 105 s on 16 vCPUs (Intel Xeon)."]}